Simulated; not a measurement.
{"formula": "La3Re2O9", "space_group": "P-1", "property": "refractive index and optical absorption", "method": {"name": "r²SCAN by independent particles, moved to HSE06's gap, without excitons, local fields, phonons or spin–orbit coupling", "program": "dft", "known_error": "In our tests on 54 crystals with direct gaps over 1.2 eV, it missed the refractive index measured below the gap by 3% on average, while Abbe numbers were about a quarter too high, and absorption near the edge was often only half the measured."}, "notes": ["The onsets share the error of HSE06's gap. In our tests on 150 semiconductors to which it gave 1 to 4 eV, HSE06 missed the measured gap by 0.3 eV on average, and was up to about 1 eV too narrow in ionic ones."], "caution": "Some of these results are doubtful; see the notes after them.", "values": {"refractive_index_at_long_wavelengths": 2.48, "electronic_permittivity": 6.17, "refractive_index_at_589_nm": 2.6, "refractive_index_at_589_nm_by_polarisation": {"at 18° from a": 2.32, "at 53° from c": 2.53, "at 41° from c": 2.91}, "birefringence_at_long_wavelengths": 0.209, "birefringence_at_589_nm": 0.593, "abbe_number": null, "onset_of_direct_absorption_at_1_per_μm_eV": 1.31, "onset_above_band_gap_eV": 0.1, "onset_of_direct_absorption_at_10_per_μm_eV": 1.65, "direct_absorption_at_589_nm_per_μm": 2.5, "efficiency_of_an_ideal_solar_cell_0.5_μm_thick_by_direct_absorption_percent": 27.4}, "structure": {"cell": {"a": 5.674, "b": 6.87, "c": 11.158, "alpha": 77.57, "beta": 75.65, "gamma": 69.14}, "sites": [["La", "2i", 0.0043, 0.2229, 0.2691], ["La", "2i", 0.2244, 0.1632, 0.8824], ["La", "2i", 0.2819, 0.5944, 0.3811], ["Re", "2i", 0.3574, 0.1211, 0.5701], ["Re", "2i", 0.49, 0.6103, 0.9096], ["O", "2i", 0.068, 0.1145, 0.7099], ["O", "2i", 0.1175, 0.2518, 0.4608], ["O", "2i", 0.1476, 0.8103, 0.9356], ["O", "2i", 0.1806, 0.5098, 0.1884], ["O", "2i", 0.3029, 0.4152, 0.5904], ["O", "2i", 0.3602, 0.4797, 0.8162], ["O", "2i", 0.3723, 0.8221, 0.576], ["O", "2i", 0.3885, 0.1725, 0.0727], ["O", "2i", 0.416, 0.9402, 0.3144]], "relaxed_in": "r²SCAN", "starting_structure": "a measured one from the Crystallography Open Database"}, "ground_state": {"method": "r²SCAN", "program": "dft", "energy_above_hull_meV_per_atom": 0, "magnetic_order": "none"}, "notes_on_the_results": {"notes": ["Every transition is moved up by 0.79 eV, which makes the least direct gap 1.31 eV, as in HSE06. The band gap in HSE06 is 1.21 eV, and without phonons nothing is absorbed between the two.", "The transition across r²SCAN's least direct gap, at Γ, is weak: its Kane energy 2|p|²/m is 0.03 eV, as a mean over polarisations. No transition at that point up to 3.0 eV higher has a mean Kane energy of 1 eV.", "Some polarisation reaches 1 per μm at 1.31 eV, and each has done so by 1.44 eV. But they don't all reach it at once until 2.44 eV.", "Up to 8 eV, the mean ε₂, smoothed, has 5 peaks, of which the lowest in energy and the most prominent are 1.8 at 1.7 eV, 4.6 at 2.6 eV, 6.2 at 4.2 eV and 6.8 at 4.7 eV.", "Light of 589 nm lies above the direct gap, so the index there is the real part of a complex one, which we haven't tested and which can change fast with the wavelength. The mean index rises by 0.6794 from 656 to 486 nm, for an Abbe number of 2.4, which doesn't count, since the crystal absorbs at or near those wavelengths.", "Sunlight (AM1.5G) offers 39.3 mA/cm² above the band gap of 1.21 eV, of which a film 500 nm thick on a mirror, with no reflection at its front, absorbs 32.6 by direct transitions. With only the radiative loss of a perfect absorber with that gap, a film's efficiency would be 27.4%. That is as uncertain as the absorption near the edge.", "The shift exceeds the gap that it corrects, so the strength of the absorption near the edge is uncertain. If p, d or f levels of Re form a band edge, spin–orbit coupling mixes them, which can brighten a weak or forbidden transition, though not one that parity forbids, and can shrink the spread between polarisations. r²SCAN misplaces the f levels of La, so the transitions from or to them are unreliable.", "The remaining notes are on the crystal's structure and ground state.", "In r²SCAN, a gap as narrow as this crystal's is often half the real one, or less."]}, "run_times": {"this_property": ["HSE06 single point with band energies (28 atoms, 40 k-points, bands at 4 k-points): 54 s on 32 vCPUs (AMD EPYC).", "r²SCAN single point with independent-particle optics, 2 runs (28 atoms, 90 k-points): 36 s (1 k-point for the optics, 128 empty bands) and 38 min (176 empty bands) on 16 vCPUs (AMD EPYC).", "Together these used 11 vCPU-hours."]}}